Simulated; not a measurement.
{"formula": "AsO2", "space_group": "Pnma", "property": "band gap", "method": {"name": "HSE06, without phonons or spin–orbit coupling, but for the values that name the coupling", "program": "our DFT code"}, "notes": ["HSE06's band edges were sought on its k-mesh, at points where the ground state's bands lie at or near their edges, and where its own levels pointed to a narrower gap. So a place that symmetry doesn't fix is usually taken from those bands, and is only rough.", "Coordinates of k are in the reciprocal axes of the conventional cell."], "caution": "The crystal's structure or ground state is in some doubt; see the notes after the results.", "structure": {"cell": {"a": 8.459, "b": 5.242, "c": 7.251}, "sites": [["As", "4c", 0.0722, 0.25, 0.173], ["As", "4c", 0.2665, 0.25, 0.8043], ["O", "4c", 0.2495, 0.25, 0.0555], ["O", "4c", 0.4069, 0.25, 0.4433], ["O", "8d", 0.0846, 0.5045, 0.321]], "relaxed_in": "r²SCAN+rVV10", "starting_structure": "a measured one from the Crystallography Open Database"}, "values": {"band_gap_eV": 5.53, "gap_type": "indirect", "valence_top_at": "near k = (0, 0.4, 0.25)", "conduction_bottom_at": "zone-boundary point k = (0.5, 0, 0)", "least_direct_gap_eV": 5.74, "least_direct_gap_at": "near k = (0.03, 0.01, 0.14)", "band_gap_with_spin_orbit_eV": 5.53}, "ground_state": {"method": "r²SCAN+rVV10", "program": "our DFT code", "energy_above_hull_meV_per_atom": 0, "band_gap_eV": 4.49, "magnetic_order": "none"}, "notes_on_the_results": {"notes": ["Spin–orbit coupling doesn't change the gap in r²SCAN on this structure, and so is taken not to change HSE06's.", "The remaining notes are on the crystal's structure and ground state.", "Only estimates put some other structures of this formula higher, so one may still be lower. They rest partly on a stored DFT result in ABINIT's r²SCAN, shifted by a fit to the scale of our DFT code's r²SCAN+rVV10, and partly on structures that a learned potential relaxed, and DFT didn't."], "on_the_method": {"known_error": "In our tests on crystals other than halides to which it gave 4 to 6 eV, HSE06 missed 14 measured band gaps by 0.4 eV on average, nearly always too narrow, and 28 edges of absorption by as much, either way."}}, "run_times": {"this_property": ["Our DFT code, HSE06 single point with band energies (24 atoms, 24 k-points, bands at 4 k-points): 83 s on 16 vCPUs (AMD EPYC).", "Our DFT code, r²SCAN single point, 2 runs (24 atoms): 13 s (36 k-points) and 24 s (120 k-points) on 4 vCPUs (AMD EPYC).", "Our DFT code, r²SCAN single point with band energies, 3 runs (24 atoms, 36 k-points): from 8 s (bands at 27 k-points) to 10 s (bands at 54 k-points) on 16 vCPUs (AMD EPYC), summing to 28 s.", "Our DFT code, r²SCAN+SOC single point with band energies (24 atoms, 36 k-points, with a search for the band edges over many further k-points): 7.4 min on 16 vCPUs (AMD EPYC).", "Together these used 2.5 vCPU-hours.", "Of these, the runs added for a study of the band edges with spin–orbit coupling (methods run: r²SCAN, r²SCAN+SOC) used 2.1 vCPU-hours.", "A calculation may also rest on runs that weren't added for it."]}}